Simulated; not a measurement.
{"formula": "Ag3AsS4", "space_group": "I-42m", "property": "lattice thermal conductivity", "of": {"temperature_K": 600}, "method": {"name": "the phonons' Boltzmann equation by relaxation times, with three-phonon and isotope scattering, and wave-like tunnelling between branches, on forces from r²SCAN", "program": "The DFT code and phono3py 4.13, with our own scripts for the force constants", "known_error": "In our tests near 300 K, some in PBEsol, crystals that were too anharmonic for this method or had imaginary modes came out at 0.3 to 4 times the measured value."}, "notes": ["The crystal is taken as perfectly ordered, and any mixing of its elements on one kind of site, as in a solid solution, would usually lower the conductivity, and greatly if their masses differ widely.", "An element's sites are numbered in the order in which the structure lists them.", "Wavevectors q are in the reciprocal axes of the conventional cell.", "The remaining notes are on the crystal's structure and ground state.", "r²SCAN puts Cu's and Ag's filled d levels too high, so such a compound's gap is typically 0.6 to 1.1 eV too narrow, and can close."], "caution": "Some of these results are doubtful; see the notes after them.", "values": {"conductivity_W_per_m_K": null}, "structure": {"cell": {"a": 5.726, "c": 11.098}, "sites": [["Ag", "2a", 0, 0, 0], ["Ag", "4d", 0, 0.5, 0.25], ["As", "2b", 0, 0, 0.5], ["S", "8i", 0.222, 0.222, 0.3851]], "relaxed_in": "r²SCAN", "starting_structure": "a calculated one from the Open Quantum Materials Database"}, "ground_state": {"method": "r²SCAN", "program": "dft", "energy_above_hull_meV_per_atom": 10, "magnetic_order": "none"}, "notes_on_the_results": {"notes": ["The conductivity isn't settled, since the fitted force constants give imaginary phonons, among them one of 5i cm⁻¹ at q = (1/6, 0, 0) (in the Brillouin zone of I-42m), moving the atoms mostly perpendicular to c, with 84% of its kinetic energy on Ag (64% on Ag2 and 20% on Ag1) and 14% on S, which may be the fit's error or a real instability.", "With the imaginary modes simply left out, phono3py gives 0.33 W/(m K) at 600 K, as a mean over directions, with principal values from 0.30 to 0.35. That is by relaxation times and tunnelling, and without four-phonon scattering. It may be far off, and counts as no value. In our test in DFT, five real crystals with modes of up to 110i cm⁻¹ came out at 0.3 to 1.9 times their measured conductivities.", "Its harmonic spectrum, by frozen waves, leaves it unsettled whether any mode is imaginary. The lowest came out at 7i cm⁻¹ at Γ.", "The remaining notes are on the crystal's structure and ground state.", "The crystal lies 10 meV per atom above another structure of this formula, a measured one (COD 1509825) in space group Pmn2_1."]}, "run_times": {"this_property": ["Drawing of randomly displaced supercells: 1 s on 4 vCPUs (Intel Xeon).", "r²SCAN single point, 54 runs: from 9 s (40 atoms, 9 k-points) to 23 s (40 atoms, 16 k-points) on 16 vCPUs (AMD EPYC), summing to 13 min.", "r²SCAN single point, 90 runs: from 11 s (24 atoms, 9 k-points) to 55 s (32 atoms, 12 k-points) on 4 vCPUs (AMD EPYC), summing to 42 min.", "r²SCAN DFPT permittivity and Born charges with their ground state (8 atoms, 200 k-points, further k-points of its own for the field's response): 38 s on 16 vCPUs (AMD EPYC).", "phono3py, harmonic phonons, after a fit of force constants to given forces (8 atoms, 1,210 q-points): 16 s on 16 vCPUs (AMD EPYC).", "phono3py, phonon Boltzmann transport by relaxation times with three-phonon scattering, after a fit of force constants to given forces (8 atoms, 1,210 q-points): 56 s on 16 vCPUs (AMD EPYC).", "Together these used 6.8 vCPU-hours."]}}